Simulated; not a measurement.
{"formula": "K3Sm(PO4)2", "space_group": "P2_1/m", "property": "shifts of the vibrations at Γ with pressure", "method": {"name": "harmonic modes at Γ, from force constants by perturbation theory in r²SCAN, in cells with 2% less and more volume, with the shape and atoms relaxed", "program": "Our DFT code, with our own scripts for the modes and their slopes", "known_error": "In our tests on 14 insulators without moments, half of 62 measured slopes, all under 10 cm⁻¹ per GPa, were met within 0.4, and nine in ten within 1.1."}, "notes": ["A Grüneisen parameter is −d ln ν/d ln V, and a slope is that times the frequency over the bulk modulus, both at zero pressure and 0 K.", "A line whose frequency is imaginary or zero is given no shift.", "In our tests, two codes' Grüneisen parameters differed by up to 0.15 for lines above 170 cm⁻¹, and mostly by up to 0.4 for those from 90 to 150, and none under 90 was compared. For a line near 90 cm⁻¹ that pressure softens fast, they were −5.9 and −4.4.", "Polar modes are taken at their transverse frequencies.", "The cell's angles change too, so the axes' changes needn't add up to the volume's.", "A negative frequency is an imaginary one.", "Our tests of these vibrations against measurement had no crystal with a partly filled 4f shell in the core.", "The remaining notes are on the crystal's structure and ground state.", "Sm is calculated as trivalent, with its 4f electrons held in the core, so their moment and levels are left out. Its PAW file is pslibrary's, regenerated with an added f projector that was set by agreement with VASP.", "Sm's empty 4f level may really lie below the conduction band, and narrow the gap.", "The gap in r²SCAN is usually too narrow, unless a real 4f level lies inside it."], "caution": "Some of these results are doubtful; see the notes after them.", "structure": {"cell": {"a": 7.409, "b": 5.638, "c": 9.476, "beta": 90.78}, "sites": [["K", "2e", 0.0069, 0.25, 0.1901], ["K", "2e", 0.2993, 0.25, 0.9176], ["K", "2e", 0.8639, 0.25, 0.5923], ["Sm", "2e", 0.5065, 0.25, 0.2914], ["P", "2e", 0.308, 0.25, 0.5738], ["P", "2e", 0.7333, 0.25, 0.9128], ["O", "2e", 0.2175, 0.25, 0.4254], ["O", "2e", 0.5132, 0.25, 0.5496], ["O", "2e", 0.6762, 0.25, 0.0692], ["O", "2e", 0.9381, 0.25, 0.8991], ["O", "4f", 0.2524, 0.0264, 0.6568], ["O", "4f", 0.3461, 0.5269, 0.1611]], "relaxed_in": "r²SCAN", "starting_structure": "a calculated one from the Materials Project"}, "values": {"highest_mode_slope_cm-1_per_GPa": 5.9, "highest_mode_gruneisen_parameter": 0.31, "least_gruneisen_parameter_of_modes_from_50_cm-1": 0.1, "modes": [{"frequency_cm-1": -39, "symmetry": "Au", "allowed_in": "infrared", "gruneisen_parameter": null, "slope_cm-1_per_GPa": null, "kinetic_energy_and_motion": "O 73%"}, {"frequency_cm-1": 73, "symmetry": "Ag", "allowed_in": "Raman", "gruneisen_parameter": 1.7, "slope_cm-1_per_GPa": 2.2, "kinetic_energy_and_motion": "O 38%, Sm 34%, K 22%"}, {"frequency_cm-1": 81, "symmetry": "Bg", "allowed_in": "Raman", "gruneisen_parameter": 0.1, "slope_cm-1_per_GPa": 0.1, "kinetic_energy_and_motion": "Sm 75%, O 15%"}, {"frequency_cm-1": 91, "symmetry": "Bg", "allowed_in": "Raman", "gruneisen_parameter": 3.3, "slope_cm-1_per_GPa": 5.2, "kinetic_energy_and_motion": "K 77%, O 20%"}, {"frequency_cm-1": 97, "symmetry": "Au", "allowed_in": "infrared", "gruneisen_parameter": 4.0, "slope_cm-1_per_GPa": 6.8, "kinetic_energy_and_motion": "K 82%"}, {"frequency_cm-1": 98, "symmetry": "Bg", "allowed_in": "Raman", "gruneisen_parameter": 2.9, "slope_cm-1_per_GPa": 4.8, "kinetic_energy_and_motion": "O 59%, K 37%"}, {"frequency_cm-1": 101, "symmetry": "Bu", "allowed_in": "infrared", "gruneisen_parameter": 2.1, "slope_cm-1_per_GPa": 3.7, "kinetic_energy_and_motion": "K 65%, O 18%"}, {"frequency_cm-1": 108, "symmetry": "Au", "allowed_in": "infrared", "gruneisen_parameter": 2.2, "slope_cm-1_per_GPa": 4.2, "kinetic_energy_and_motion": "O 98%; turns PO₄ groups"}, {"frequency_cm-1": 111, "symmetry": "Ag", "allowed_in": "Raman", "gruneisen_parameter": 2.0, "slope_cm-1_per_GPa": 3.8, "kinetic_energy_and_motion": "K 67%, Sm 21%"}, {"frequency_cm-1": 112, "symmetry": "Ag", "allowed_in": "Raman", "gruneisen_parameter": 3.4, "slope_cm-1_per_GPa": 6.6, "kinetic_energy_and_motion": "K 77%, Sm 18%"}, {"frequency_cm-1": 116, "symmetry": "Au", "allowed_in": "infrared", "gruneisen_parameter": 1.2, "slope_cm-1_per_GPa": 2.5, "kinetic_energy_and_motion": "K 85%"}, {"frequency_cm-1": 117, "symmetry": "Bu", "allowed_in": "infrared", "gruneisen_parameter": 2.5, "slope_cm-1_per_GPa": 5.0, "kinetic_energy_and_motion": "K 76%, Sm 19%"}, {"frequency_cm-1": 123, "symmetry": "Ag", "allowed_in": "Raman", "gruneisen_parameter": 1.0, "slope_cm-1_per_GPa": 2.2, "kinetic_energy_and_motion": "K 55%, O 19%"}, {"frequency_cm-1": 124, "symmetry": "Bg", "allowed_in": "Raman", "gruneisen_parameter": 1.3, "slope_cm-1_per_GPa": 2.7, "kinetic_energy_and_motion": "K 77%, O 19%"}, {"frequency_cm-1": 130, "symmetry": "Bu", "allowed_in": "infrared", "gruneisen_parameter": 2.7, "slope_cm-1_per_GPa": 6.1, "kinetic_energy_and_motion": "K 86%"}, {"frequency_cm-1": 135, "symmetry": "Ag", "allowed_in": "Raman", "gruneisen_parameter": 1.6, "slope_cm-1_per_GPa": 3.6, "kinetic_energy_and_motion": "K 52%, Sm 38%"}, {"frequency_cm-1": 139, "symmetry": "Ag", "allowed_in": "Raman", "gruneisen_parameter": 1.6, "slope_cm-1_per_GPa": 4.0, "kinetic_energy_and_motion": "K 84%"}, {"frequency_cm-1": 144, "symmetry": "Bu", "allowed_in": "infrared", "gruneisen_parameter": 2.5, "slope_cm-1_per_GPa": 6.2, "kinetic_energy_and_motion": "K 80%"}, {"frequency_cm-1": 147, "symmetry": "Bg", "allowed_in": "Raman", "gruneisen_parameter": 1.3, "slope_cm-1_per_GPa": 3.2, "kinetic_energy_and_motion": "O 62%, K 33%; turns PO₄ groups"}, {"frequency_cm-1": 151, "symmetry": "Au", "allowed_in": "infrared", "gruneisen_parameter": 1.3, "slope_cm-1_per_GPa": 3.5, "kinetic_energy_and_motion": "K 55%, O 23%, Sm 16%"}, {"frequency_cm-1": 153, "symmetry": "Bu", "allowed_in": "infrared", "gruneisen_parameter": 2.7, "slope_cm-1_per_GPa": 7.2, "kinetic_energy_and_motion": "O 36%, K 35%, Sm 19%"}, {"frequency_cm-1": 154, "symmetry": "Ag", "allowed_in": "Raman", "gruneisen_parameter": 2.8, "slope_cm-1_per_GPa": 7.4, "kinetic_energy_and_motion": "K 46%, O 43%"}, {"frequency_cm-1": 162, "symmetry": "Ag", "allowed_in": "Raman", "gruneisen_parameter": 1.6, "slope_cm-1_per_GPa": 4.5, "kinetic_energy_and_motion": "K 61%, O 27%"}, {"frequency_cm-1": 166, "symmetry": "Bg", "allowed_in": "Raman", "gruneisen_parameter": 1.0, "slope_cm-1_per_GPa": 2.9, "kinetic_energy_and_motion": "O 65%, K 32%; turns PO₄ groups"}, {"frequency_cm-1": 172, "symmetry": "Bg", "allowed_in": "Raman", "gruneisen_parameter": 0.28, "slope_cm-1_per_GPa": 0.8, "kinetic_energy_and_motion": "O 79%; turns PO₄ groups"}, {"frequency_cm-1": 173, "symmetry": "Bu", "allowed_in": "infrared", "gruneisen_parameter": 2.15, "slope_cm-1_per_GPa": 6.5, "kinetic_energy_and_motion": "K 76%, O 20%"}, {"frequency_cm-1": 178, "symmetry": "Au", "allowed_in": "infrared", "gruneisen_parameter": 1.27, "slope_cm-1_per_GPa": 3.9, "kinetic_energy_and_motion": "O 59%, K 35%"}, {"frequency_cm-1": 181, "symmetry": "Ag", "allowed_in": "Raman", "gruneisen_parameter": 1.78, "slope_cm-1_per_GPa": 5.6, "kinetic_energy_and_motion": "K 54%, O 33%"}, {"frequency_cm-1": 183, "symmetry": "Ag", "allowed_in": "Raman", "gruneisen_parameter": 1.96, "slope_cm-1_per_GPa": 6.2, "kinetic_energy_and_motion": "O 60%, K 22%, P 17%; shifts PO₄ groups"}, {"frequency_cm-1": 184, "symmetry": "Au", "allowed_in": "infrared", "gruneisen_parameter": 0.85, "slope_cm-1_per_GPa": 2.7, "kinetic_energy_and_motion": "O 78%; turns PO₄ groups"}, {"frequency_cm-1": 185, "symmetry": "Bu", "allowed_in": "infrared", "gruneisen_parameter": 1.41, "slope_cm-1_per_GPa": 4.5, "kinetic_energy_and_motion": "K 48%, O 42%"}, {"frequency_cm-1": 187, "symmetry": "Bg", "allowed_in": "Raman", "gruneisen_parameter": 1.19, "slope_cm-1_per_GPa": 3.9, "kinetic_energy_and_motion": "O 69%, P 19%; shifts PO₄ groups"}, {"frequency_cm-1": 188, "symmetry": "Bu", "allowed_in": "infrared", "gruneisen_parameter": 2.09, "slope_cm-1_per_GPa": 6.8, "kinetic_energy_and_motion": "O 56%, K 30%"}, {"frequency_cm-1": 201, "symmetry": "Ag", "allowed_in": "Raman", "gruneisen_parameter": 2.44, "slope_cm-1_per_GPa": 8.5, "kinetic_energy_and_motion": "O 65%, P 18%"}, {"frequency_cm-1": 203, "symmetry": "Bu", "allowed_in": "infrared", "gruneisen_parameter": 2.1, "slope_cm-1_per_GPa": 7.4, "kinetic_energy_and_motion": "O 36%, K 33%, Sm 21%"}, {"frequency_cm-1": 210, "symmetry": "Ag", "allowed_in": "Raman", "gruneisen_parameter": 1.3, "slope_cm-1_per_GPa": 4.7, "kinetic_energy_and_motion": "O 43%, K 31%, P 20%; shifts PO₄ groups"}, {"frequency_cm-1": 210, "symmetry": "Bg", "allowed_in": "Raman", "gruneisen_parameter": 1.76, "slope_cm-1_per_GPa": 6.4, "kinetic_energy_and_motion": "O 62%, K 17%"}, {"frequency_cm-1": 211, "symmetry": "Bu", "allowed_in": "infrared", "gruneisen_parameter": 1.26, "slope_cm-1_per_GPa": 4.6, "kinetic_energy_and_motion": "O 44%, Sm 29%, P 18%; shifts PO₄ groups"}, {"frequency_cm-1": 222, "symmetry": "Au", "allowed_in": "infrared", "gruneisen_parameter": 1.1, "slope_cm-1_per_GPa": 4.2, "kinetic_energy_and_motion": "O 85%; turns PO₄ groups"}, {"frequency_cm-1": 224, "symmetry": "Bu", "allowed_in": "infrared", "gruneisen_parameter": 0.84, "slope_cm-1_per_GPa": 3.3, "kinetic_energy_and_motion": "O 79%; turns PO₄ groups"}, {"frequency_cm-1": 232, "symmetry": "Au", "allowed_in": "infrared", "gruneisen_parameter": 0.97, "slope_cm-1_per_GPa": 3.9, "kinetic_energy_and_motion": "O 84%; turns PO₄ groups"}, {"frequency_cm-1": 233, "symmetry": "Ag", "allowed_in": "Raman", "gruneisen_parameter": 1.45, "slope_cm-1_per_GPa": 5.9, "kinetic_energy_and_motion": "O 54%, P 23%; shifts PO₄ groups"}, {"frequency_cm-1": 241, "symmetry": "Bu", "allowed_in": "infrared", "gruneisen_parameter": 1.12, "slope_cm-1_per_GPa": 4.7, "kinetic_energy_and_motion": "O 64%, P 29%; shifts PO₄ groups"}, {"frequency_cm-1": 242, "symmetry": "Bg", "allowed_in": "Raman", "gruneisen_parameter": 0.79, "slope_cm-1_per_GPa": 3.3, "kinetic_energy_and_motion": "O 91%; turns PO₄ groups"}, {"frequency_cm-1": 244, "symmetry": "Ag", "allowed_in": "Raman", "gruneisen_parameter": 0.65, "slope_cm-1_per_GPa": 2.7, "kinetic_energy_and_motion": "O 64%, Sm 23%; stretches Sm–O"}, {"frequency_cm-1": 389, "symmetry": "Au", "allowed_in": "infrared", "gruneisen_parameter": 0.25, "slope_cm-1_per_GPa": 1.7, "kinetic_energy_and_motion": "O 100%; bends PO₄ groups"}, {"frequency_cm-1": 402, "symmetry": "Au", "allowed_in": "infrared", "gruneisen_parameter": 0.51, "slope_cm-1_per_GPa": 3.5, "kinetic_energy_and_motion": "O 100%; bends PO₄ groups"}, {"frequency_cm-1": 406, "symmetry": "Bu", "allowed_in": "infrared", "gruneisen_parameter": 0.36, "slope_cm-1_per_GPa": 2.5, "kinetic_energy_and_motion": "O 99%; bends PO₄ groups"}, {"frequency_cm-1": 409, "symmetry": "Ag", "allowed_in": "Raman", "gruneisen_parameter": 0.37, "slope_cm-1_per_GPa": 2.6, "kinetic_energy_and_motion": "O 99%; bends PO₄ groups"}, {"frequency_cm-1": 410, "symmetry": "Bg", "allowed_in": "Raman", "gruneisen_parameter": 0.34, "slope_cm-1_per_GPa": 2.4, "kinetic_energy_and_motion": "O 100%; bends PO₄ groups"}, {"frequency_cm-1": 420, "symmetry": "Bg", "allowed_in": "Raman", "gruneisen_parameter": 0.4, "slope_cm-1_per_GPa": 2.9, "kinetic_energy_and_motion": "O 100%; bends PO₄ groups"}, {"frequency_cm-1": 445, "symmetry": "Ag", "allowed_in": "Raman", "gruneisen_parameter": 0.28, "slope_cm-1_per_GPa": 2.1, "kinetic_energy_and_motion": "O 98%; bends PO₄ groups"}, {"frequency_cm-1": 459, "symmetry": "Bu", "allowed_in": "infrared", "gruneisen_parameter": 0.3, "slope_cm-1_per_GPa": 2.4, "kinetic_energy_and_motion": "O 97%; bends PO₄ groups"}, {"frequency_cm-1": 535, "symmetry": "Au", "allowed_in": "infrared", "gruneisen_parameter": 0.16, "slope_cm-1_per_GPa": 1.5, "kinetic_energy_and_motion": "O 73%, P 26%; bends PO₄ groups"}, {"frequency_cm-1": 541, "symmetry": "Bu", "allowed_in": "infrared", "gruneisen_parameter": 0.19, "slope_cm-1_per_GPa": 1.8, "kinetic_energy_and_motion": "O 73%, P 26%; bends PO₄ groups"}, {"frequency_cm-1": 554, "symmetry": "Bg", "allowed_in": "Raman", "gruneisen_parameter": 0.14, "slope_cm-1_per_GPa": 1.3, "kinetic_energy_and_motion": "O 78%, P 22%; bends PO₄ groups"}, {"frequency_cm-1": 554, "symmetry": "Ag", "allowed_in": "Raman", "gruneisen_parameter": 0.22, "slope_cm-1_per_GPa": 2.2, "kinetic_energy_and_motion": "O 76%, P 23%; bends PO₄ groups"}, {"frequency_cm-1": 564, "symmetry": "Bu", "allowed_in": "infrared", "gruneisen_parameter": 0.16, "slope_cm-1_per_GPa": 1.6, "kinetic_energy_and_motion": "O 70%, P 30%; bends PO₄ groups"}, {"frequency_cm-1": 566, "symmetry": "Ag", "allowed_in": "Raman", "gruneisen_parameter": 0.17, "slope_cm-1_per_GPa": 1.7, "kinetic_energy_and_motion": "O 74%, P 26%; bends PO₄ groups"}, {"frequency_cm-1": 572, "symmetry": "Ag", "allowed_in": "Raman", "gruneisen_parameter": 0.17, "slope_cm-1_per_GPa": 1.7, "kinetic_energy_and_motion": "O 78%, P 22%; bends PO₄ groups"}, {"frequency_cm-1": 578, "symmetry": "Au", "allowed_in": "infrared", "gruneisen_parameter": 0.2, "slope_cm-1_per_GPa": 2.0, "kinetic_energy_and_motion": "O 66%, P 33%; bends PO₄ groups"}, {"frequency_cm-1": 579, "symmetry": "Bu", "allowed_in": "infrared", "gruneisen_parameter": 0.17, "slope_cm-1_per_GPa": 1.7, "kinetic_energy_and_motion": "O 82%, P 17%; bends PO₄ groups"}, {"frequency_cm-1": 583, "symmetry": "Bg", "allowed_in": "Raman", "gruneisen_parameter": 0.21, "slope_cm-1_per_GPa": 2.1, "kinetic_energy_and_motion": "O 68%, P 31%; bends PO₄ groups"}, {"frequency_cm-1": 593, "symmetry": "Bu", "allowed_in": "infrared", "gruneisen_parameter": 0.17, "slope_cm-1_per_GPa": 1.8, "kinetic_energy_and_motion": "O 77%, P 23%; bends PO₄ groups"}, {"frequency_cm-1": 607, "symmetry": "Ag", "allowed_in": "Raman", "gruneisen_parameter": 0.27, "slope_cm-1_per_GPa": 2.8, "kinetic_energy_and_motion": "O 81%, P 18%; bends PO₄ groups"}, {"frequency_cm-1": 932, "symmetry": "Bu", "allowed_in": "infrared", "gruneisen_parameter": 0.31, "slope_cm-1_per_GPa": 5.0, "kinetic_energy_and_motion": "O 99%; stretches P–O symmetrically"}, {"frequency_cm-1": 934, "symmetry": "Ag", "allowed_in": "Raman", "gruneisen_parameter": 0.28, "slope_cm-1_per_GPa": 4.6, "kinetic_energy_and_motion": "O 100%; stretches P–O symmetrically"}, {"frequency_cm-1": 963, "symmetry": "Bu", "allowed_in": "infrared", "gruneisen_parameter": 0.38, "slope_cm-1_per_GPa": 6.3, "kinetic_energy_and_motion": "O 98%; stretches P–O symmetrically"}, {"frequency_cm-1": 969, "symmetry": "Ag", "allowed_in": "Raman", "gruneisen_parameter": 0.36, "slope_cm-1_per_GPa": 6.1, "kinetic_energy_and_motion": "O 91%; stretches P–O"}, {"frequency_cm-1": 976, "symmetry": "Au", "allowed_in": "infrared", "gruneisen_parameter": 0.42, "slope_cm-1_per_GPa": 7.1, "kinetic_energy_and_motion": "O 59%, P 41%; stretches P–O antisymmetrically"}, {"frequency_cm-1": 978, "symmetry": "Bg", "allowed_in": "Raman", "gruneisen_parameter": 0.41, "slope_cm-1_per_GPa": 7.0, "kinetic_energy_and_motion": "O 59%, P 41%; stretches P–O antisymmetrically"}, {"frequency_cm-1": 992, "symmetry": "Ag", "allowed_in": "Raman", "gruneisen_parameter": 0.39, "slope_cm-1_per_GPa": 6.7, "kinetic_energy_and_motion": "O 65%, P 35%; stretches P–O antisymmetrically"}, {"frequency_cm-1": 1007, "symmetry": "Bu", "allowed_in": "infrared", "gruneisen_parameter": 0.38, "slope_cm-1_per_GPa": 6.7, "kinetic_energy_and_motion": "O 58%, P 42%; stretches P–O antisymmetrically"}, {"frequency_cm-1": 1009, "symmetry": "Au", "allowed_in": "infrared", "gruneisen_parameter": 0.43, "slope_cm-1_per_GPa": 7.6, "kinetic_energy_and_motion": "O 55%, P 45%; stretches P–O antisymmetrically"}, {"frequency_cm-1": 1010, "symmetry": "Bg", "allowed_in": "Raman", "gruneisen_parameter": 0.43, "slope_cm-1_per_GPa": 7.5, "kinetic_energy_and_motion": "O 55%, P 45%; stretches P–O antisymmetrically"}, {"frequency_cm-1": 1022, "symmetry": "Ag", "allowed_in": "Raman", "gruneisen_parameter": 0.31, "slope_cm-1_per_GPa": 5.4, "kinetic_energy_and_motion": "O 57%, P 43%; stretches P–O antisymmetrically"}, {"frequency_cm-1": 1039, "symmetry": "Bu", "allowed_in": "infrared", "gruneisen_parameter": 0.16, "slope_cm-1_per_GPa": 2.9, "kinetic_energy_and_motion": "O 59%, P 41%; stretches P–O antisymmetrically"}, {"frequency_cm-1": 1053, "symmetry": "Ag", "allowed_in": "Raman", "gruneisen_parameter": 0.22, "slope_cm-1_per_GPa": 4.0, "kinetic_energy_and_motion": "O 55%, P 45%; stretches P–O antisymmetrically"}, {"frequency_cm-1": 1073, "symmetry": "Bu", "allowed_in": "infrared", "gruneisen_parameter": 0.39, "slope_cm-1_per_GPa": 7.3, "kinetic_energy_and_motion": "O 58%, P 42%; stretches P–O antisymmetrically"}, {"frequency_cm-1": 1102, "symmetry": "Ag", "allowed_in": "Raman", "gruneisen_parameter": 0.37, "slope_cm-1_per_GPa": 7.1, "kinetic_energy_and_motion": "O 56%, P 44%; stretches P–O antisymmetrically"}, {"frequency_cm-1": 1103, "symmetry": "Bu", "allowed_in": "infrared", "gruneisen_parameter": 0.31, "slope_cm-1_per_GPa": 5.9, "kinetic_energy_and_motion": "O 58%, P 42%; stretches P–O antisymmetrically"}], "bulk_modulus_GPa": 58, "percent_change_of_axes_for_1_percent_of_volume": {"a": 0.45, "b": 0.35, "c": 0.2}}, "ground_state": {"method": "r²SCAN", "program": "our DFT code", "energy_above_hull_meV_per_atom": 0, "magnetic_order_without_4f_moments": "none"}, "notes_on_the_results": {"notes": ["The lowest frequency is too near zero to tell whether the crystal would distort, since for such a vibration a real one under 60 cm⁻¹ can't be told from an imaginary one.", "Its harmonic spectrum, by frozen waves, has a mode of 39i cm⁻¹ at Γ, so the crystal may distort at 0 K, and all of this is for the undistorted structure."]}, "run_times": {"this_property": ["Our DFT code, r²SCAN relaxation in a fixed cell, 9 runs (28 atoms, 96 k-points): from 19 s (4 steps) to 38 s (6 steps) on 16 vCPUs (AMD EPYC), summing to 4.2 min.", "Our DFT code, r²SCAN DFPT Γ-point phonons with their ground state, 3 runs (28 atoms, 24 k-points): 16 to 26 min each on 16 vCPUs (Intel Xeon), summing to 59 min.", "Together these used 17 vCPU-hours."]}}